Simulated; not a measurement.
{"molecule": "GeHEt3", "what": "How triethylgermane ionises, takes up an electron and breaks into ions, in the gas", "formula": "C6H16Ge", "ligands": {"Et": "ethyl"}, "about": "Each species is calculated as one molecule in vacuum, in its lowest form found. Molecules are chosen to fill series, and some have never been made.", "series": ["The ions of MHEt3, in the gas", "The ions of GeEt3X, in the gas", "The ions of GeHX3, in the gas", "The ions of GeH₄₋ₙEtₙ, in the gas", "The ions of GeHEtₙ, in the gas", "Ions by the loss of H from MHEt3, in the gas", "Ions by the loss of X from GeEt3X, in the gas", "Ions by the loss of H from GeHX3, in the gas", "Ions by the loss of H from GeH₄₋ₙEtₙ, in the gas", "Ions by the loss of H from GeHEtₙ, in the gas", "Ions by the loss of Et from MHEt3, in the gas", "Ions by the loss of Et from GeEt3X, in the gas", "Ions by the loss of X from GeHX3, in the gas", "Ions by the loss of Et from GeH₄₋ₙEtₙ, in the gas", "Ions by the loss of Et from GeHEtₙ, in the gas"], "method": {"program": "PySCF 2.15.1, with density fitting. Our own code converges most of its orbitals, by direct minimisation, moves the atoms, and does some of its sums in a faster order.", "structures": "Relaxed in ωB97X-D3(BJ) and def2-TZVP (def2-SVP on C and H past 12 atoms), with core potentials beyond Kr, and with diffuse s and p functions for an anion. Differences of its forces gave the harmonic vibrations. Hirshfeld's charges and spins rest on spherical, spin-restricted Hartree–Fock atoms in their ground configurations, with fractional fillings.", "search": "A neutral's shapes, conformers and spins were searched with the learned potential OrbMol-v2, and then with DFT. Each ion was relaxed in its likely spins, first in def2-SVP, from the neutral's structure, from forms that the potential proposed and, with up to 8 atoms, from stretched and bent ones. It's the lowest form that any start reached, even if its bonds changed. Other isomers weren't searched for, and may lie lower.", "energies": "Differences of single points on those structures, with all electrons and scalar relativity (X2C), in x2c-TZVPPall with diffuse s, p and d functions (on H, x2c-TZVPall with a diffuse s). Each electronic state is the lowest found in ωB97X-D3(BJ), and the other methods start from it. Open shells are unrestricted, and so is a singlet where that was found to lower it. The main method is ωB97M-V, whose VV10 term is added after convergence, and B2GP-PLYP is a double hybrid. Each species has the spin that is lowest in ωB97M-V, unless all three other functionals put another lower. PBE0, and r²SCAN more so, tend to spread a hole or an extra electron too widely, which makes such ions too stable. An anion counts only if it holds its electron, in ωB97M-V and at its own structure, since the energy of one that doesn't depends on the basis.", "CCSD(T)": "On BHandHLYP's determinant of the same state, in x2c-QZVPPall with diffuse s to f functions (on H, x2c-TZVPPall with diffuse s and p). The empty orbitals are cut to the natural ones with fillings over about 10⁻⁴, and MP2 adds the rest. The valence is correlated, with the outer core of groups 1 to 12 and the filled d shell of groups 13 and 14. It isn't extrapolated to a complete basis.", "shared_terms": "Every method's value includes the same spin–orbit shift, from two-component X2C with Boettger's screening, in a split-valence basis, with 30% exact and 70% non-collinear Slater exchange, whose spin part is scaled where a transition metal's spin would otherwise change. In tests that scaling itself lowered a state by up to 0.14 eV (2% of an ionisation energy), and which states had it isn't recorded. The shift can also miss much of a degenerate level's lowering, which matters most in small radicals of heavy metals. Adiabatic values and thresholds are for 0 K, with the same unscaled zero-point energies. Vertical ones have none. An affinity is positive where the anion lies below the neutral.", "neutrals_whose_search_was_refined_in_PBE0-D3(BJ)_in_dft": ["GeHEt3", "GeEt3", "GeHEt2", "C2H5"]}, "checks_against_measurements": ["On 58 measured vertical ionisation energies of main-group molecules (all closed-shell, and mostly halides, hydrides and organics), ωB97M-V is off by a mean of 0.14 eV (1.3%), which passes the limit of 3% that was set beforehand, as do its trends. It had no case like this one, so this counts as unchecked.", "On 34 measured adiabatic ionisation energies of main-group molecules (mostly small hydrides, halides and alkyls, and none of Ga, In, Sn or Zn), ωB97M-V is off by a mean of 0.16 eV (1.6%), which passes the limit of 3% that was set beforehand, as do its trends. It had no case like this one, so this counts as unchecked.", "On 16 measured thresholds of dissociative ionisation (of halomethanes, three hydrides and three carbonyls), ωB97M-V is off by a mean of 0.25 eV (2.1%), which passes the limit of 3% that was set beforehand, as do its trends. It had no case like this one, so this counts as unchecked.", "Vertical affinities and the other thresholds have no check of their own."], "check_of_the_search": "120 of these molecules, of up to 25 atoms, were drawn at random and calculated again from other starts, with twice the search. Of 63 main-group ones, 59 kept their ionisation energies and adiabatic affinity within 0.05 eV (about 0.5% of an ionisation energy), and in 1 a value changed by over 0.2 eV or only one search found the ion. Of 57 with a transition metal, 54 kept their ionisation energies and adiabatic affinity within 0.05 eV (about 0.5% of an ionisation energy), and in none a value changed by over 0.2 eV or only one search found the ion.", "check_in_a_second_code": "Psi4 1.11 repeated ωB97M-V's single points for 56 small molecules drawn at random, from its own first guess and with no search for the electronic state. Of 99 adiabatic ionisation energies and affinities, 88 agree within 0.02 eV (about 0.2% of an ionisation energy, or 1% of an affinity), and 9 differ by over 0.1 eV. In 8 of those Psi4's total energies are the higher, as they would be if it stopped in a higher state. The median difference is 0.3 meV. ", "ionisation": {"vertical_ionisation_energy": {"eV": {"ωB97M-V": 9.55, "PBE0-D3(BJ)": 9.27, "r²SCAN-D4": 9.08, "B2GP-PLYP-D3(BJ)": 9.5, "CCSD(T)": 9.67}, "agreement": "They agree on its sign, and span 0.59 eV (6% of ωB97M-V's).", "of_which_eV": {"spin–orbit": -0.03}}, "adiabatic_ionisation_energy": {"eV": {"ωB97M-V": 8.6, "PBE0-D3(BJ)": 8.45, "r²SCAN-D4": 8.35, "B2GP-PLYP-D3(BJ)": 8.59, "CCSD(T)": 8.75}, "agreement": "They agree on its sign, and span 0.40 eV (5% of ωB97M-V's).", "of_which_eV": {"zero-point": -0.08, "spin–orbit": 0.0}}, "the_ion's_relaxation_from_the_neutral's_structure_in_ωB97M-V_eV": -0.9, "the_orbital_that_is_emptied_in_ωB97M-V": {"percent_on": {"C 2p": 64, "Ge 4p": 19, "H 1s": 13}, "rms_radius_Å": 2.2, "without_that_electron_it_is_a": "doublet"}}, "attachment": {"notes": ["At the neutral's structure, GeHEt3⁻ isn't bound in these calculations, so no vertical affinity is given.", "No form of GeHEt3⁻ was found that holds its electron and lies less than 1 eV above GeHEt3, in ωB97X-D3(BJ) and without zero-point energy."]}, "breaking": {"a_threshold_is": "The least energy that an electron has to bring, for two parts at rest in their lowest forms. An ion can appear later than that, since no barrier or rate of breaking is calculated, and attachment happens only at the molecule's resonances, which aren't calculated either. A negative threshold means that the step gives out energy. To break a bond into neutrals or an ion pair, an electron usually has to excite the molecule first, which can take several eV more than the energy given. Only the breaks that are listed were calculated, and another, such as one within a ligand or the loss of H2 or HX, may need less.", "breaks": [{"parts": [{"species": "GeEt3", "name": "triethylgermanium", "spins": {"GeEt3": "doublet", "GeEt3⁺": "singlet", "GeEt3⁻": "singlet"}, "in_ωB97M-V_eV": {"adiabatic ionisation energy": 6.02, "adiabatic electron affinity": 1.32}}, {"species": "H", "name": "hydrogen atom", "spins": {"H": "doublet", "H⁺": "singlet", "H⁻": "singlet"}, "in_ωB97M-V_eV": {"adiabatic ionisation energy": 13.45, "adiabatic electron affinity": 0.76}}], "thresholds": [{"bond dissociation energy at 0 K": "GeHEt3 → GeEt3 + H", "eV": {"ωB97M-V": 3.6, "PBE0-D3(BJ)": 3.48, "r²SCAN-D4": 3.49, "B2GP-PLYP-D3(BJ)": 3.55, "CCSD(T)": 3.65}, "agreement": "They agree on its sign, and span 0.17 eV (5% of ωB97M-V's).", "of_which_eV": {"zero-point": -0.24, "spin–orbit": 0.0}}, {"dissociative ionisation": "e⁻ + GeHEt3 → GeEt3⁺ + H + 2 e⁻", "eV": {"ωB97M-V": 9.62, "PBE0-D3(BJ)": 9.5, "r²SCAN-D4": 9.61, "B2GP-PLYP-D3(BJ)": 9.58, "CCSD(T)": 9.77}, "agreement": "They agree on its sign, and span 0.27 eV (3% of ωB97M-V's).", "of_which_eV": {"zero-point": -0.24, "spin–orbit": 0.0}, "dissociation_energy_of_GeHEt3⁺_into_these_in_ωB97M-V_eV": 1.03}, {"dissociative ionisation": "e⁻ + GeHEt3 → GeEt3 + H⁺ + 2 e⁻", "eV": {"ωB97M-V": 17.06, "PBE0-D3(BJ)": 17.12, "r²SCAN-D4": 17.09, "B2GP-PLYP-D3(BJ)": 17.13, "CCSD(T)": 17.26}, "agreement": "They agree on its sign, and span 0.20 eV (1% of ωB97M-V's).", "of_which_eV": {"zero-point": -0.24, "spin–orbit": 0.0}, "dissociation_energy_of_GeHEt3⁺_into_these_in_ωB97M-V_eV": 8.46}, {"dissociative attachment": "e⁻ + GeHEt3 → GeEt3⁻ + H", "eV": {"ωB97M-V": 2.29, "PBE0-D3(BJ)": 2.29, "r²SCAN-D4": 2.25, "B2GP-PLYP-D3(BJ)": 2.3, "CCSD(T)": 2.3}, "agreement": "They agree on its sign, and span 0.05 eV (2% of ωB97M-V's).", "of_which_eV": {"zero-point": -0.33, "spin–orbit": 0.0}}, {"dissociative attachment": "e⁻ + GeHEt3 → GeEt3 + H⁻", "eV": {"ωB97M-V": 2.84, "PBE0-D3(BJ)": 2.89, "r²SCAN-D4": 2.81, "B2GP-PLYP-D3(BJ)": 3.04, "CCSD(T)": 2.93}, "agreement": "They agree on its sign, and span 0.23 eV (8% of ωB97M-V's).", "of_which_eV": {"zero-point": -0.24, "spin–orbit": 0.0}}, {"ion pair": "e⁻ + GeHEt3 → GeEt3⁺ + H⁻ + e⁻", "eV": {"ωB97M-V": 8.86, "PBE0-D3(BJ)": 8.92, "r²SCAN-D4": 8.93, "B2GP-PLYP-D3(BJ)": 9.07, "CCSD(T)": 9.05}, "agreement": "They agree on its sign, and span 0.21 eV (2% of ωB97M-V's).", "of_which_eV": {"zero-point": -0.24, "spin–orbit": 0.0}}]}, {"parts": [{"species": "GeHEt2", "name": "diethylhydridogermanium", "spins": {"GeHEt2": "doublet", "GeHEt2⁺": "singlet", "GeHEt2⁻": "singlet"}, "in_ωB97M-V_eV": {"adiabatic ionisation energy": 6.51, "adiabatic electron affinity": 1.35}}, {"species": "C2H5", "name": "ethyl radical", "spins": {"C2H5": "doublet", "C2H5⁺": "singlet", "C2H5⁻": "singlet"}, "in_ωB97M-V_eV": {"adiabatic ionisation energy": 7.99, "adiabatic electron affinity": -0.24}}], "thresholds": [{"bond dissociation energy at 0 K": "GeHEt3 → GeHEt2 + C2H5", "eV": {"ωB97M-V": 3.22, "PBE0-D3(BJ)": 3.11, "r²SCAN-D4": 2.93, "B2GP-PLYP-D3(BJ)": 3.21, "CCSD(T)": 3.29}, "agreement": "They agree on its sign, and span 0.36 eV (11% of ωB97M-V's).", "of_which_eV": {"zero-point": -0.2, "spin–orbit": 0.0}}, {"dissociative ionisation": "e⁻ + GeHEt3 → GeHEt2⁺ + C2H5 + 2 e⁻", "eV": {"ωB97M-V": 9.73, "PBE0-D3(BJ)": 9.64, "r²SCAN-D4": 9.57, "B2GP-PLYP-D3(BJ)": 9.73, "CCSD(T)": 9.9}, "agreement": "They agree on its sign, and span 0.33 eV (3% of ωB97M-V's).", "of_which_eV": {"zero-point": -0.21, "spin–orbit": 0.0}, "dissociation_energy_of_GeHEt3⁺_into_these_in_ωB97M-V_eV": 1.13}, {"dissociative ionisation": "e⁻ + GeHEt3 → GeHEt2 + C2H5⁺ + 2 e⁻", "eV": {"ωB97M-V": 11.22, "PBE0-D3(BJ)": 11.27, "r²SCAN-D4": 11.22, "B2GP-PLYP-D3(BJ)": 11.3, "CCSD(T)": 11.38}, "agreement": "They agree on its sign, and span 0.16 eV (1% of ωB97M-V's).", "of_which_eV": {"zero-point": -0.16, "spin–orbit": 0.0}, "dissociation_energy_of_GeHEt3⁺_into_these_in_ωB97M-V_eV": 2.62}, {"dissociative attachment": "e⁻ + GeHEt3 → GeHEt2⁻ + C2H5", "eV": {"ωB97M-V": 1.87, "PBE0-D3(BJ)": 1.87, "r²SCAN-D4": 1.66, "B2GP-PLYP-D3(BJ)": 1.94, "CCSD(T)": 1.92}, "agreement": "They agree on its sign, and span 0.28 eV (15% of ωB97M-V's).", "of_which_eV": {"zero-point": -0.28, "spin–orbit": 0.0}}, {"dissociative attachment": "e⁻ + GeHEt3 → GeHEt2 + C2H5⁻", "eV": {"ωB97M-V": 3.47, "PBE0-D3(BJ)": 3.5, "r²SCAN-D4": 3.37, "B2GP-PLYP-D3(BJ)": 3.55, "CCSD(T)": 3.52}, "agreement": "They agree on its sign, and span 0.18 eV (5% of ωB97M-V's).", "of_which_eV": {"zero-point": -0.24, "spin–orbit": 0.0}}, {"ion pair": "e⁻ + GeHEt3 → GeHEt2⁻ + C2H5⁺ + e⁻", "eV": {"ωB97M-V": 9.86, "PBE0-D3(BJ)": 10.04, "r²SCAN-D4": 9.95, "B2GP-PLYP-D3(BJ)": 10.03, "CCSD(T)": 10.01}, "agreement": "They agree on its sign, and span 0.18 eV (2% of ωB97M-V's).", "of_which_eV": {"zero-point": -0.24, "spin–orbit": 0.0}}]}], "notes": ["In ωB97M-V the lowest dissociative ionisation here is e⁻ + GeHEt3 → GeEt3⁺ + H + 2 e⁻, at 9.62 eV. Another is lower in r²SCAN-D4.", "In ωB97M-V the lowest dissociative attachment here is e⁻ + GeHEt3 → GeHEt2⁻ + C2H5, at 1.87 eV. It's the lowest in the other methods too."]}, "structures": [{"species": "GeHEt3", "spin": "singlet", "in_ωB97X-D3(BJ)": {"parts": [{"part": "Ge", "count": 1, "Hirshfeld_charge_e": 0.34}, {"part": "H", "count": 1, "distances_Å": {"Ge–H": 1.55}, "Hirshfeld_charge_e": -0.09}, {"part": "Et", "count": 3, "distances_Å": {"Ge–C": 1.958}, "Hirshfeld_charge_e": -0.09}], "angles_degrees": {"C–Ge–C": [110], "C–Ge–H": [109]}, "zero_point_energy_eV": 5.599, "atoms_Å": "Ge 0.000 0.000 0.000; H -1.227 0.297 -0.899; C -1.176 1.090 2.441; C -0.595 -0.200 1.855; H -1.524 0.953 3.478; H -0.427 1.899 2.450; H -2.034 1.449 1.849; H 0.265 -0.544 2.454; H -1.339 -1.013 1.891; C 1.460 -1.519 -2.022; C 0.865 -1.645 -0.617; H 1.924 -2.460 -2.361; H 0.690 -1.246 -2.762; H 2.237 -0.738 -2.060; H 1.648 -1.913 0.112; H 0.121 -2.459 -0.581; C 2.506 1.275 0.736; C 1.262 1.494 -0.128; H 3.049 0.362 0.438; H 2.243 1.161 1.801; H 3.216 2.116 0.663; H 0.740 2.418 0.168; H 1.541 1.626 -1.186"}}, {"species": "GeHEt3⁺", "spin": "doublet", "⟨S²⟩_in_ωB97M-V": 0.75, "starts_relaxed": {"by the learned potential": 32, "by DFT": 3}, "in_ωB97X-D3(BJ)": {"parts": [{"part": "Ge", "count": 1, "Hirshfeld_charge_e": 0.5, "Hirshfeld_spin": 0.2}, {"part": "H", "count": 1, "distances_Å": {"Ge–H": 1.535}, "Hirshfeld_charge_e": -0.02, "Hirshfeld_spin": 0.01}, {"part": "Et", "count": 2, "distances_Å": {"Ge–C": 1.929}, "Hirshfeld_charge_e": 0.08, "Hirshfeld_spin": 0.05}, {"part": "Et", "count": 1, "distances_Å": {"Ge–C": 2.276}, "Hirshfeld_charge_e": 0.37, "Hirshfeld_spin": 0.69}], "angles_degrees": {"C–Ge–C": [101, 120], "C–Ge–H": [96, 116]}, "zero_point_energy_eV": 5.521, "atoms_Å": "Ge 0.000 0.000 0.000; H -1.038 0.598 -0.959; C -0.985 1.392 2.381; C -0.452 0.050 1.874; H -1.354 1.293 3.413; H -0.202 2.166 2.393; H -1.821 1.760 1.766; H 0.413 -0.305 2.455; H -1.226 -0.737 1.966; C 1.644 -1.214 -2.098; C 1.064 -1.448 -0.702; H 2.108 -2.135 -2.480; H 0.868 -0.913 -2.819; H 2.426 -0.439 -2.092; H 1.838 -1.707 0.037; H 0.353 -2.297 -0.711; C 2.638 1.455 0.711; C 1.465 1.736 -0.146; H 3.208 0.572 0.386; H 2.385 1.383 1.779; H 3.325 2.324 0.610; H 0.727 2.477 0.193; H 1.571 1.645 -1.237"}}], "run_times": ["ωB97X-D3(BJ) relaxations of a neutral species, with its vibrations, and its single points in four functionals and with spin–orbit coupling, and its ions at that structure, its Hartree–Fock orbitals and its dipole in small fields, in PySCF, 3 runs (16 to 23 atoms): 531 to 1,439 s each on 8 vCPUs (AMD EPYC, Intel Xeon).", "CCSD(T) in a quadruple-zeta basis, in PySCF, 9 runs (22 to 23 atoms): 806 to 12,820 s each on 32 vCPUs (AMD EPYC, Intel Xeon).", "search over the ions' shapes, conformers and spins, with the learned potential OrbMol-v2, 4 runs (7 to 23 atoms): 40 to 109 s each on 4 vCPUs (AMD EPYC).", "ωB97X-D3(BJ) relaxations of a cation, with its vibrations, and its single points in four functionals and with spin–orbit coupling, in PySCF, 3 runs (16 to 23 atoms): 360 to 1,590 s each on 8 vCPUs (AMD EPYC, Intel Xeon).", "ωB97X-D3(BJ) relaxations of an anion, in PySCF (23 atoms): 569 s on 8 vCPUs (AMD EPYC).", "ωB97X-D3(BJ) relaxations of an anion, with its vibrations, and its single points in four functionals and with spin–orbit coupling, in PySCF, 2 runs (16 to 22 atoms): 378 to 1,018 s each on 8 vCPUs (Intel Xeon).", "ωB97X-D3(BJ) relaxations of a neutral species, with its vibrations, and its single points in four functionals and with spin–orbit coupling, and its ions at that structure, its Hartree–Fock orbitals and its dipole in small fields, in PySCF, 2 runs (1 to 7 atoms): 6 to 108 s each on 4 vCPUs (AMD EPYC).", "CCSD(T) in a quadruple-zeta basis, in PySCF, 6 runs (1 to 7 atoms): 4 to 39 s each on 4 vCPUs (AMD EPYC).", "ωB97X-D3(BJ) relaxations of a cation, with its vibrations, and its single points in four functionals and with spin–orbit coupling, in PySCF, 2 runs (1 to 7 atoms): 4 to 83 s each on 4 vCPUs (AMD EPYC).", "ωB97X-D3(BJ) relaxations of an anion, with its vibrations, and its single points in four functionals and with spin–orbit coupling, in PySCF, 2 runs (1 to 7 atoms): 4 to 101 s each on 4 vCPUs (AMD EPYC, Intel Xeon).", "CCSD(T) in a quadruple-zeta basis, in PySCF, 6 runs (16 atoms): 249 to 2,221 s each on 16 vCPUs (AMD EPYC)."]}